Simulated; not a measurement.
{"formula": "Zr2GaAl5", "space_group": "Pbam", "property": "Bader charges", "method": {"name": "r²SCAN, with Bader's analysis of the density", "program": "our DFT code", "known_error": "In our tests on over 100 crystals, our DFT code's and VASP's mean charges of an element differed by 0.01 e in the median, and by about 0.3 e at most, in perchlorates, where our DFT code's match a calculation with all the electrons."}, "notes": ["Sites are numbered by element in the order of the structure's list, and are given only where an element's atoms differ by 0.05 e or more.", "A Bader charge is not an oxidation state: in a salt it's usually smaller, and in an alloy it also counts how the atoms share the space.", "Our own script averages the atoms' charges, and gives any maximum of the density on a bond between two like atoms of a non-metal or metalloid to those atoms.", "Electrons between the atoms, as in an electride, count as an atom's unless the density has a maximum there."], "structure": {"cell": {"a": 5.766, "b": 11.54, "c": 4.084}, "sites": [["Zr", "4g", 0.2473, 0.1242, 0], ["Ga", "2b", 0, 0, 0.5], ["Al", "2d", 0, 0.5, 0.5], ["Al", "4g", 0.2469, 0.3737, 0], ["Al", "4h", 0.0009, 0.7494, 0.5]], "relaxed_in": "r²SCAN", "starting_structure": "a calculated one from the Alexandria database"}, "values": {"mean_charges_e": {"Zr": 0.87, "Ga": -0.98, "Al": -0.15}, "charges_of_unlike_sites_e": {"Al1": -0.13, "Al2": -0.13, "Al3": -0.19}, "mean_basin_volumes_Å3": {"Zr": 16.2, "Ga": 20.2, "Al": 16.7}}, "ground_state": {"method": "r²SCAN", "program": "our DFT code", "energy_above_hull_meV_per_atom": 37, "magnetic_order": "none"}, "run_times": {"this_property": ["Our DFT code, r²SCAN single point with Bader charges (16 atoms, 324 k-points): 12 s on 16 vCPUs (AMD EPYC)."]}}